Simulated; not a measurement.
{"formula": "K2MgPu2Se6", "space_group": "C2/m", "property": "electric field gradients and quadrupole couplings", "method": {"name": "r²SCAN+rVV10", "program": "dft", "known_error": "In our tests on 74 crystals, none a known magnet or with a U, 83 quadrupole couplings lay typically 10% from the measured ones, but small ones can be far off, and in four salts with nearly degenerate d orbitals Fe's Mössbauer splittings were mostly 1.6 to 3 times too large."}, "notes": ["The gradients are for atoms at rest. Vzz is the tensor's principal value of largest size. A coupling is the size of eQVzz/h, for the isotope's tabulated quadrupole moment Q (Stone, IAEA, INDC(NDS)-0833, 2021). A site's number counts its element's sites in the structure's order.", "Spin–orbit coupling is left out, which can move the gradients at and beside Pu. In our tests it moved some heavy elements' by next to nothing, and Bi's in Bi₂Se₃ by over half.", "The gradients are those of the magnetic state, whose order, uneven filling of the orbitals or slight distortion can give a site a gradient or an asymmetry that the structure's symmetry forbids. Where it makes a site's atoms differ, the largest is given. An NQR line leaves out the hyperfine field of that order, which would split it.", "The remaining notes are on the crystal's structure and ground state.", "A partly filled 5f shell has several states in r²SCAN, and a calculation can end in one that is up to 0.1 eV per atom above the lowest, with another gap and another ranking of the magnetic orders.", "r²SCAN puts the filled 5f levels of plutonium too high and the empty ones too low, so the real gap may be much wider than r²SCAN's.", "With spin–orbit coupling a gap in r²SCAN+rVV10 is usually too narrow, so it needn't be nearer the real one than the gap without.", "r²SCAN+rVV10 can choose the wrong magnetic order, or give one to a crystal that really has none."], "caution": "Some of these results are doubtful; see the notes after them.", "values": {"sites": {"K": {"Vzz_1e21_V_per_m2": -1.49, "asymmetry": 0.01, "isotope": "39K", "quadrupole_coupling_size_MHz": 2.18, "highest_NQR_line_MHz": 1.09}, "Mg": {"Vzz_1e21_V_per_m2": -0.24, "asymmetry": 0.12, "Vzz_axis": "towards a neighbouring Se", "isotope": "25Mg", "quadrupole_coupling_size_MHz": 1.15, "highest_NQR_line_MHz": 0.345}, "Pu": {"Vzz_1e21_V_per_m2": null}, "Se1": {"Vzz_1e21_V_per_m2": -1.42, "asymmetry": 0.86}, "Se2": {"Vzz_1e21_V_per_m2": -2.09, "asymmetry": 0.45}}}, "structure": {"cell": {"a": 7.158, "b": 12.136, "c": 7.988, "beta": 106.51}, "sites": [["K", "4g", 0, 0.1668, 0], ["Mg", "2c", 0, 0, 0.5], ["Pu", "4h", 0, 0.3339, 0.5], ["Se", "4i", 0.2606, 0, 0.2999], ["Se", "8j", 0.2326, 0.1663, 0.6997]], "relaxed_in": "r²SCAN+rVV10", "starting_structure": "a calculated one from the Alexandria database"}, "ground_state": {"method": "r²SCAN+rVV10", "program": "dft", "energy_above_hull_meV_per_atom": 60, "magnetic_order": "ferromagnetic", "kind_of_order_is_decided_in_this_method": false}, "notes_on_the_results": {"notes": ["In 10²¹ V/m², Vzz comes out as −19.5 (asymmetry 0.60) at Pu. That isn't given as a value, since the f shell may be partly filled, and this calculation can't be relied on for which of its orbitals are filled.", "Where the asymmetry is near 1, Vzz's sign and axis say little.", "The remaining notes are on the crystal's structure and ground state.", "The ground state's moments on plutonium are the spins alone, without the orbital moments that spin–orbit coupling brings. The real moments on plutonium, and their order, may be quite different, or they may vanish.", "The magnetic order is undecided, since the lowest states are too close to rank with confidence."]}, "run_times": {"this_property": ["r²SCAN+rVV10 single point with electric field gradients (11 atoms, 144 k-points, spin-polarised): 75 s on 16 vCPUs (Intel Xeon)."]}}